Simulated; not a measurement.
{"formula": "ZnSe", "space_group": "F-43m", "property": "the electronic and static permittivities, Born charges and optical vibrations at Γ", "method": {"name": "a repeat of the dielectric response, starting from the crystal as relaxed in r²SCAN", "program": "VASP 6.6.1", "run_in": "r²SCAN", "the_first_calculation_was_run_in": "r²SCAN", "as_run": ["VASP calculated the response to a field from finite fields, and the vibrations at Γ from displacements in r²SCAN, for the crystal as our DFT code relaxed it."], "by_quantity": ["birefringence: r²SCAN, of the electrons alone, at long wavelengths; in size", "refractive index: r²SCAN, of the electrons alone, at long wavelengths"], "the_first_calculation_in_general": "Perturbation theory gives the electronic permittivity and, except in most magnets, the Born charges. Where it can't take the ground state's functional, another stands in. Harmonic vibrations give the ions' part. Against measurements, r²SCAN's electronic permittivity was typically 5% off (HSE06's 2%), at worst 31% high or 66% low, and the top frequency 3%. Across 120 crystals, r²SCAN's static permittivity was typically 4% off below 20, and 21% above. Our DFT code gives the electrons' response and force constants. A repeat uses VASP. Our own scripts take slopes where runs give only forces or Berry phases, impose symmetry and sum rules, find the modes, and apply Gonze and Lee's formulas.", "caveats": ["VASP's response to a field is on a fixed k-mesh, and unlike our DFT code's has no test of its own error."]}, "notes": ["VASP calculated the response to a field from finite fields, and the vibrations at Γ from displacements in r²SCAN, for the crystal as our DFT code relaxed it.", "VASP's response to a field is on a fixed k-mesh, and unlike our DFT code's has no test of its own error. We set its finite fields up to 2.5 times as strong as those from which VASP warns of tunnelling."], "values": {"electronic_permittivity": 6.31, "static_permittivity": 9.4, "refractive_index": 2.512, "birefringence": 0, "lowest_optical_vibration_at_Γ_in_cm⁻¹": 205, "highest_vibration_at_Γ_without_the_longitudinal_shift_in_cm⁻¹": 205, "highest_vibration_at_Γ_with_the_longitudinal_shift_in_cm⁻¹": 250}, "structure": {"cell": {"a": 5.666}, "sites": [["Zn", "4a", 0, 0, 0], ["Se", "4c", 0.25, 0.25, 0.25]], "relaxed_in": "r²SCAN", "starting_structure": "a measured one from the Crystallography Open Database"}, "notes_on_the_results": {"notes": ["Electronic permittivity ε∞, with the ions held: 6.31. Well below the gap and above the vibrations, the mean gives a refractive index of 2.512.", "Born charges in e, as means over directions: Zn +2.06, Se −2.06.", "Static permittivity, with the ions free and the cell held: 9.36. The ions' part comes from the vibration at 205 cm⁻¹, whose kinetic energy is 55% Zn and 45% Se.", "Optical vibrations at Γ, without the longitudinal shift, in cm⁻¹: 205* (×3). Those marked * are infrared-active. With the field that a long polar wave brings, the highest frequency in any direction is 250 cm⁻¹."]}, "run_times": {"this_calculation": ["VASP, r²SCAN finite-field permittivity and Born charges with their ground state (2 atoms, 7×7×7 k-mesh): 45 min on 16 vCPUs (AMD EPYC).", "VASP, r²SCAN forces in one displaced cell for Γ phonons, 4 runs (2 atoms, 7×7×7 k-mesh): 20 to 33 s each on 16 vCPUs, summing to 99 s.", "Together these used 12 vCPU-hours."]}}